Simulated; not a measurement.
{"material": "amorphous Si₅₈H₄₂ at 2.048 g/cm³", "nominal_atomic_percent": {"H": 42.0, "Si": 58.0}, "how_its_cells_were_made": "Learned potentials (NEPs) cooled 6 melts of about 143 atoms (starting temperature 1900 to 2100 K) at 4.2 to 280 K/ps, at the stated density. Of several coolings of each, the amorphous one of lowest energy was annealed by the learned potential PET-MAD. The amorphous ones were 6 from NEP89. VASP, in r²SCAN+rVV10 without spin, then relaxed each glass's atoms at 0 K. Springs hindered gas molecules from forming while it was hot. The density is an input. So fast a quench leaves far more dangling bonds than a real film has, and the composition may really crystallise or unmix.", "cell": "Number 3 of 6. One cell's values scatter about the glass's.", "atoms_in_the_cell": {"H": 60, "Si": 83}, "structure": {"method": "A learned potential's quench, last relaxed in r²SCAN+rVV10 by our DFT code.", "cubic_cell_side_angstrom": 12.47, "positions_angstrom": {"H": [[10.91, 7.75, 4.79], [1.13, 11.81, 11.32], [11.68, 6.52, 6.58], [7.32, 1.92, 4.71], [11.3, 8.76, 10.6], [10.16, 7.02, 10.71], [1.02, 11.81, 8.55], [4.88, 5.03, 2.15], [8.72, 10.21, 0.47], [10.93, 11.07, 5.35], [10.23, 9.54, 4.32], [3.94, 9.07, 12.46], [8.3, 8.53, 5.43], [7.83, 2.71, 7.13], [10.62, 4.19, 2.68], [6.85, 0.39, 2.99], [8.7, 11.48, 6.01], [9.34, 6.38, 5.56], [10.22, 4.64, 9.57], [10.2, 2.74, 1.44], [12.47, 9.65, 3.04], [3.86, 6.53, 7.25], [10.6, 4.48, 7.1], [8.55, 6.32, 9.23], [11.24, 8.38, 2.42], [4.23, 11.1, 5.8], [10.67, 6.98, 8.8], [1.07, 9.45, 11.2], [4.74, 11.27, 1.28], [11.87, 4.03, 0.98], [8.12, 1.64, 1.65], [3.39, 0.8, 6.09], [5.36, 0.48, 4.94], [7.33, 4.8, 2.41], [9.89, 1.93, 6.56], [0.41, 4.24, 6.7], [10.47, 7.49, 0.5], [8.78, 11.64, 2.4], [1.69, 5.82, 6.47], [1.79, 3.65, 5.84], [7.36, 0.59, 6.21], [12.44, 10.49, 9.36], [4.37, 0.8, 2.82], [11.79, 10.42, 0.18], [2.2, 0.88, 4.43], [7.09, 12.02, 0.58], [12.22, 1.87, 5.9], [8.96, 4.66, 1.63], [7.09, 11.29, 4.75], [10.39, 8.25, 6.85], [1.44, 9.62, 1.08], [1.91, 2.0, 6.85], [7.8, 6.62, 1.89], [3.0, 10.79, 12.46], [12.07, 0.19, 1.36], [9.23, 7.53, 3.32], [6.15, 9.48, 5.81], [9.15, 0.45, 4.46], [0.14, 12.13, 6.24], [10.94, 11.68, 3.35]], "Si": [[7.73, 9.93, 10.67], [1.26, 7.94, 8.43], [2.82, 4.24, 8.89], [5.93, 6.4, 4.97], [0.52, 5.5, 4.14], [0.4, 9.41, 0.05], [9.57, 11.35, 10.5], [1.51, 2.72, 11.95], [8.67, 0.5, 8.99], [1.02, 11.12, 5.6], [11.12, 9.87, 9.63], [11.29, 4.14, 12.07], [4.4, 9.25, 11.04], [8.09, 4.17, 7.13], [5.73, 11.11, 10.47], [9.98, 8.79, 3.08], [6.02, 5.23, 7.14], [4.67, 6.31, 1.41], [5.55, 3.87, 11.35], [4.49, 9.01, 7.56], [9.32, 6.92, 11.92], [1.82, 4.23, 1.16], [6.06, 10.72, 8.12], [9.19, 4.79, 0.18], [2.95, 7.36, 2.5], [8.28, 1.63, 10.94], [2.49, 6.14, 7.67], [0.08, 5.85, 11.11], [4.89, 2.19, 2.58], [3.23, 8.58, 5.58], [2.19, 4.86, 11.07], [7.74, 9.1, 8.45], [5.55, 7.28, 10.46], [9.94, 9.36, 7.73], [8.61, 10.24, 1.94], [6.55, 0.34, 11.9], [11.83, 2.11, 11.12], [3.08, 11.84, 6.33], [5.16, 3.88, 9.05], [1.82, 2.22, 8.31], [1.47, 1.65, 3.38], [6.09, 12.09, 3.99], [5.21, 2.04, 0.26], [9.6, 1.39, 1.59], [5.11, 1.86, 7.94], [1.04, 8.89, 6.3], [10.41, 0.97, 7.58], [7.8, 3.89, 11.09], [6.1, 7.38, 8.19], [12.03, 2.21, 8.8], [3.05, 9.52, 3.41], [2.95, 3.36, 2.93], [1.02, 10.68, 3.33], [12.17, 7.25, 5.37], [1.0, 12.46, 1.84], [6.66, 7.46, 1.45], [10.36, 0.55, 3.6], [4.87, 10.68, 2.64], [9.13, 4.95, 5.2], [3.66, 6.53, 4.59], [12.03, 6.42, 8.96], [2.19, 12.02, 12.36], [7.22, 4.84, 3.87], [4.29, 5.75, 11.7], [2.9, 9.33, 9.29], [2.49, 11.5, 8.57], [3.32, 1.38, 11.62], [6.68, 9.29, 2.76], [11.89, 4.35, 7.81], [6.82, 0.36, 7.57], [10.16, 0.65, 11.94], [6.2, 2.86, 4.41], [11.07, 4.19, 4.1], [12.16, 7.27, 0.39], [4.66, 3.35, 6.12], [10.09, 11.34, 6.53], [6.9, 8.52, 4.95], [0.95, 6.23, 2.01], [2.65, 4.46, 4.93], [7.33, 8.0, 11.8], [11.9, 2.06, 4.46], [8.78, 4.85, 9.22], [3.48, 0.95, 9.33]]}}, "density": {"method": "It's an input.", "g_per_cm3": 2.05}, "pressure": {"method": "The static pressure at that density, in r²SCAN+rVV10 by our DFT code.", "known_error": "It was within 1.5 GPa of VASP's in 19 films. It depends on the quench, and isn't a prediction of a deposited film's stress.", "gpa": 5.2}, "thermal_conductivity": {"method": "Calculated by the harmonic theory of Allen and Feldman, in r²SCAN+rVV10 without spin, by our plane-wave PAW DFT code. That relaxed the cell's atoms again at its volume, to 0.003 eV/Å, and found its force constants by perturbation theory, at 500 eV and the k-point (¼, ¼, ¼). They were interpolated to 4×4×4 wavevectors. The long-ranged forces of the Born charges are left out in this cell, where the filled and empty levels at that k-point, which may be a defect's, lie within 0.5 eV, and the levels there are smeared by 0.05 eV. A mode's diffusivity sums its couplings to the others by the heat flux, and we gave that sum's delta function a Gaussian's standard deviation of 1.1 meV, which is four spacings of the lower half of the modes. The modes have Bose–Einstein statistics, and the structure is frozen at every temperature. Anharmonicity, the long free paths of sound waves, any electrons' heat and a film's interfaces are left out.", "known_error": "It failed its check, and can read far too low. For 17 films of silicon nitride, silicon and carbon at room temperature, it gave a median 0.7 of the measured value, and 0.4 to 1.0 for eight in ten. It told them apart no better than one constant does. Hydrogenated silicon came out at a third of the measured value, and a bulk diamond-like carbon at under a tenth. Three carbon films read 0.8 to 1.5 at room temperature, and 0.4 to 0.9 at 100 K.", "at_300_k_w_per_m_k": 0.533, "along_x_y_and_z_at_300_k_w_per_m_k": [0.518, 0.579, 0.503], "by_temperature_w_per_m_k": {"100 K": 0.33, "150 K": 0.416, "200 K": 0.471, "250 K": 0.508, "300 K": 0.533, "400 K": 0.563, "500 K": 0.58, "600 K": 0.59}}, "run_times": ["r²SCAN+rVV10 relaxation, perturbation theory and Allen–Feldman sums in our DFT code (143 atoms): 1,350 s on 16 vCPUs (AMD EPYC)."]}